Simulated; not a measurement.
{"formula": "Mg30ZnTiO32", "space_group": "P4/mmm", "property": "Bader charges", "method": {"name": "r²SCAN+U (U = 1.4 eV on Ti), with Bader's analysis of the density", "program": "our DFT code", "known_error": "In our tests on over 100 crystals, our DFT code's and VASP's mean charges of an element differed by 0.01 e in the median, and by about 0.3 e at most, in perchlorates, where our DFT code's match a calculation with all the electrons."}, "notes": ["Sites are numbered by element in the order of the structure's list, and are given only where an element's atoms differ by 0.05 e or more.", "A Bader charge is not an oxidation state: in a salt it's usually smaller, and in an alloy it also counts how the atoms share the space.", "Our own script averages the atoms' charges, and gives any maximum of the density on a bond between two like atoms of a non-metal or metalloid to those atoms.", "The remaining notes are on the crystal's structure and ground state.", "In our tests on oxides, the gap in r²SCAN with a U missed measured ones by 0.5 eV on average, and was about as often too wide as too narrow.", "r²SCAN+U can choose the wrong magnetic order, or give one to a crystal that really has none."], "caution": "The crystal's structure or ground state is in some doubt; see the notes after the results.", "structure": {"cell": {"a": 8.432, "c": 8.435}, "sites": [["Mg", "1a", 0, 0, 0], ["Mg", "1c", 0.5, 0.5, 0], ["Mg", "2e", 0, 0.5, 0.5], ["Mg", "2f", 0, 0.5, 0], ["Mg", "4j", 0.2499, 0.2499, 0], ["Mg", "4k", 0.2487, 0.2487, 0.5], ["Mg", "8s", 0.2498, 0, 0.2499], ["Mg", "8t", 0.2488, 0.5, 0.2489], ["Zn", "1b", 0, 0, 0.5], ["Ti", "1d", 0.5, 0.5, 0.5], ["O", "2g", 0, 0, 0.2468], ["O", "2h", 0.5, 0.5, 0.2427], ["O", "4i", 0, 0.5, 0.2489], ["O", "4l", 0.2499, 0, 0], ["O", "4m", 0.2519, 0, 0.5], ["O", "4n", 0.2491, 0.5, 0], ["O", "4o", 0.2432, 0.5, 0.5], ["O", "8r", 0.2499, 0.2499, 0.2503]], "relaxed_in": "r²SCAN+U (U = 1.4 eV on Ti)", "starting_structure": "a calculated one from the Materials Project"}, "values": {"mean_charges_e": {"Mg": 1.74, "Zn": 1.3, "Ti": 1.51, "O": -1.72}, "charges_of_unlike_sites_e": {"O1": -1.67, "O2": -1.71, "O3": -1.74, "O4": -1.74, "O5": -1.67, "O6": -1.74, "O7": -1.7, "O8": -1.74}, "mean_basin_volumes_Å3": {"Mg": 4.5, "Zn": 8.5, "Ti": 9.6, "O": 14.0}}, "ground_state": {"method": "r²SCAN+U", "program": "our DFT code", "energy_above_hull_meV_per_atom": 39, "magnetic_order": "ferromagnetic", "kind_of_order_is_decided_in_this_method": false}, "notes_on_the_results": {"notes": ["The remaining notes are on the crystal's structure and ground state.", "The magnetic order is undecided, since the lowest states are too close to rank with confidence. The spins lie 8.4 Å or more apart and hardly couple, so they would be paramagnetic at all but the lowest temperatures."]}, "run_times": {"this_property": ["Our DFT code, r²SCAN+U single point with Bader charges (64 atoms, 96 k-points, spin-polarised): 3.4 min on 16 vCPUs (Intel Xeon)."]}}